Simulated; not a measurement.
{"formula": "Hf2Fe12P7", "space_group": "P-6", "property": "relaxed structure and formation energy", "method": {"name": "r²SCAN", "program": "dft", "known_error": "On magnetic metals in our tests, it missed measured formation enthalpies by 0.08 eV per atom and volumes by 2% on average. Its competing phases and elements may have used any of our builds. Put on one zero, their energies agreed within 0.13 meV per atom in nine of ten, but about one magnetic run in fifty ended in another state."}, "notes": ["A learned potential took the relaxation's first steps, and DFT finished it. No distortion of lower symmetry was looked for, except any that an order of spins or orbitals brings, so the crystal may be unstable against one.", "The values with spin–orbit coupling rest on a further run, with no atom moved and the spins started along c. All the others leave it out.", "The hull is built from a list of measured and predicted phases of these elements, in the same method. Most of those were relaxed by a learned potential and then loosely by DFT, which in a few left the potential's cell as it was.", "In our tests the cohesive energies of 22 transition metals missed by 0.4 eV per atom on average, and a compound carries its elements' errors in proportion.", "The states at the Fermi level are averaged over about 0.1 eV.", "A label such as Hf1 counts that element's sites, in the structure's order.", "The formation energy is relative to hcp Hf, ferromagnetic bcc Fe and black P (measured enthalpies usually start from red P or else from white P, which lies higher).", "Our list of phases has no other structure of this formula, so none was compared.", "r²SCAN puts the magnetic metals Cr, Fe and Co too low in energy beside many of their compounds, so one that has been made can seem unstable, most of all where that element is among its competing phases. In our tests, the formation energies of CoSb, Co₂P, Zr₂Co, HfCo₂, FeGe, FeSi and Cr₃Si lay about 0.1 to 0.2 eV per atom above measured ones, but those of Pt's alloys with Cr or Fe (CrPt₃, FePt, FePt₃ and Fe₃Pt) lay about as far below.", "r²SCAN can give a metal moments that are too large, or that the real one lacks, and can choose the wrong order."], "caution": "Some of these results are doubtful; see the notes after them.", "structure": {"cell": {"a": 8.82, "c": 3.616}, "sites": [["Hf", "1a", 0, 0, 0], ["Hf", "1d", "1/3", "2/3", 0.5], ["Fe", "3j", 0.0934, 0.3938, 0], ["Fe", "3j", 0.3848, 0.2113, 0], ["Fe", "3k", 0.0522, 0.7694, 0.5], ["Fe", "3k", 0.5448, 0.1164, 0.5], ["P", "1e", "2/3", "1/3", 0], ["P", "3j", 0.0857, 0.6364, 0], ["P", "3k", 0.2562, 0.043, 0.5]], "relaxed_in": "r²SCAN", "before_relaxation": {"source": "a calculated one from the Materials Cloud three-dimensional crystals database, as copied in the data set Massive Atomic Diversity", "space_group": "P-6", "cell": {"a": 8.737, "c": 3.541}, "sites": [["Hf", "1a", 0, 0, 0], ["Hf", "1d", "1/3", "2/3", 0.5], ["Fe", "3j", 0.0971, 0.3949, 0], ["Fe", "3j", 0.3902, 0.2131, 0], ["Fe", "3k", 0.0517, 0.7709, 0.5], ["Fe", "3k", 0.547, 0.1161, 0.5], ["P", "1e", "2/3", "1/3", 0], ["P", "3j", 0.0804, 0.6314, 0], ["P", "3k", 0.2617, 0.0439, 0.5]]}}, "values": {"formation_energy_eV_per_atom": -0.529, "energy_above_hull_meV_per_atom": 8, "cohesive_energy_eV_per_atom": 4.93, "band_gap_eV": 0.0, "states_at_fermi_level_per_eV_per_atom": 0.26, "unenhanced_sommerfeld_coefficient_mJ_per_K2_per_mol_of_atoms": 0.61, "density_g_per_cm3": 8.48, "volume_Å3_per_atom": 11.6, "magnetic_order": "ferrimagnetic", "kind_of_order_is_decided_in_this_method": false, "net_moment_μB_per_formula_unit": 0.31, "formation_energy_with_spin_orbit_eV_per_atom": -0.529, "band_gap_with_spin_orbit_eV": 0.0, "states_at_fermi_level_with_spin_orbit_per_eV_per_atom": 0.26, "dimensions_of_bonding": 3, "is_polar": false, "nearest_neighbours_Å": {"Fe–P": 2.16, "Hf–P": 2.74}, "neighbours": {"Hf1": "6 P at 2.77 Å, 12 Fe (6 at 2.92, 3 at 2.94 and 3 at 3.14 Å) and 2 Hf at 3.62 Å [HfP₆ trigonal prism; 3 more P at 3.64 Å]", "Hf2": "6 P at 2.74 Å and 9 Fe (6 at 2.91 and 3 at 3.04 Å) [HfP₆ trigonal prism]", "Fe1 and Fe3": "4 P at 2.17 to 2.31 Å, 5 Fe at 2.40 to 2.71 Å and 3 Hf at 2.91 to 3.14 Å [FeP₄ tetrahedron, angles 103 to 115°]", "Fe2": "4 P (1 at 2.16, 1 at 2.20 and 2 at 2.25 Å), 7 Fe at 2.40 to 2.67 Å and 1 Hf at 2.94 Å [FeP₄ tetrahedron, angles 99 to 114°]", "Fe4": "5 P (1 at 2.29, 2 at 2.46 and 2 at 2.56 Å) and 9 Fe at 2.60 to 2.88 Å", "P1": "9 Fe (3 at 2.16 and 6 at 2.46 Å) [PFe₉ tricapped trigonal prism]", "P2": "7 Fe (5 at 2.18 to 2.25 and 2 at 2.56 Å) and 2 Hf at 2.74 Å", "P3": "7 Fe at 2.17 to 2.31 Å and 2 Hf at 2.77 Å"}, "lowest_mixture_of_other_formulas": [{"formula": "HfFe5P3", "space_group": "P2_1/m", "share_of_atoms": 0.857, "formation_energy_eV_per_atom": -0.572, "structure_is_by_analogy": true}, {"formula": "Fe3P", "space_group": "I-4", "share_of_atoms": 0.095, "formation_energy_eV_per_atom": -0.264, "structure_is_from": "the Materials Project"}, {"formula": "FeP", "space_group": "Pnma", "share_of_atoms": 0.048, "formation_energy_eV_per_atom": -0.45, "structure_is_from": "the Materials Project"}], "energy_above_that_mixture_meV_per_atom": 8}, "notes_on_the_results": {"notes": ["Through its 6 P, each Hf shares faces with 2 Hf, edges with 12 Fe, and corners with 18 Fe. Through their 4 P, Fe1 and Fe3 each share edges with 3 Hf and 5 Fe, and corners with 2 Hf and 14 Fe (Fe–P–Fe 103 to 144°). Through its 4 P, Fe2 shares edges with 1 Hf and 7 Fe, and corners with 4 Hf and 12 Fe (Fe–P–Fe 107 to 144°). Through its 5 P, Fe4 shares edges with 1 Hf and 11 Fe, and corners with 4 Hf and 12 Fe (Fe–P–Fe 111 to 140°).", "The relaxed crystal is itself among the listed phases, one built by analogy with a form of Zr₂Fe₁₂P₇.", "The magnetic order is undecided, since the lowest states are too close to rank with confidence."]}, "run_times": {"relaxation_and_ground_state": ["The learned potential PET-OMat, first guess at the structure, which DFT may not use (21 atoms): 9 s on 4 vCPUs (AMD EPYC).", "r²SCAN single point, with its SCF unconverged (21 atoms, 63 k-points, spin-polarised): 9.7 min on 4 vCPUs (Intel Xeon).", "r²SCAN single point, with its SCF unconverged, 53 runs (21 atoms, 275 k-points, spin-polarised, light settings): 5.7 to 15 min each on 16 vCPUs, summing to 6.8 h.", "r²SCAN single point, 9 runs (spin-polarised): from 86 s to 11 min (both of those: 21 atoms, 275 k-points, light settings) on 16 vCPUs, summing to 43 min.", "r²SCAN single point, 60 runs (spin-polarised, light settings): from 3.6 min to 14 min (both of those: 21 atoms, 275 k-points) on 32 vCPUs (AMD EPYC), summing to 6.2 h.", "r²SCAN relaxation, 6 runs (spin-polarised): from 33 s (21 atoms, 176 k-points, 2 steps) to 2.7 min (21 atoms, 250 k-points, 6 steps) on 16 vCPUs (AMD EPYC), summing to 9.0 min.", "r²SCAN single point, 24 runs: from 11 s (21 atoms, 275 k-points, light settings) to 4.7 min (42 atoms, 252 k-points, spin-polarised) on 16 vCPUs, summing to 27 min.", "r²SCAN relaxation, with its SCF unconverged (21 atoms, 250 k-points, spin-polarised): 7.5 min on 16 vCPUs (AMD EPYC).", "r²SCAN relaxation (21 atoms, 250 k-points, spin-polarised, 2 steps): 11 min on 32 vCPUs (AMD EPYC).", "r²SCAN single point with band energies (21 atoms, 504 k-points, bands at 132 k-points, spin-polarised): 2.0 min on 16 vCPUs (AMD EPYC).", "r²SCAN single point with density of states (21 atoms, 128 k-points, 1,024-point k-mesh for the density of states, spin-polarised): 1.7 min on 16 vCPUs (AMD EPYC).", "r²SCAN+SOC single point with density of states (21 atoms, 128 k-points, 1,024-point k-mesh for the density of states): 21 min on 16 vCPUs (AMD EPYC).", "Together these used 342 vCPU-hours."]}}